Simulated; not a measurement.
{"formula": "Al4B6O15", "space_group": "R3", "property": "refractive index and optical absorption", "method": {"name": "r²SCAN by independent particles, moved to HSE06's gap, without excitons, local fields, phonons or spin–orbit coupling", "program": "dft", "known_error": "In our tests on 54 crystals with direct gaps over 1.2 eV, it missed the refractive index measured below the gap by 3% on average, while Abbe numbers were about a quarter too high, and absorption near the edge was often only half the measured."}, "notes": ["The onsets share the error of HSE06's gap. In our tests on 19 crystals other than halides to which it gave over 6 eV, HSE06 missed the measured gap, mostly an edge of absorption, by 0.65 eV on average, and was usually too narrow.", "The remaining notes are on the crystal's structure and ground state.", "The gap in r²SCAN is typically 20 to 30% too narrow, by our tests."], "structure": {"cell": {"a": 11.439, "c": 6.48}, "sites": [["Al", "3a", 0, 0, 0], ["Al", "9b", 0.0242, 0.7674, 0.0578], ["B", "9b", 0.185, 0.0421, 0.3135], ["B", "9b", 0.1968, 0.1355, 0.6579], ["O", "9b", 0.0578, 0.155, 0.1804], ["O", "9b", 0.0702, 0.6844, 0.2594], ["O", "9b", 0.1549, 0.1176, 0.8593], ["O", "9b", 0.1622, 0.0274, 0.5254], ["O", "9b", 0.1748, 0.798, 0.8999]], "relaxed_in": "r²SCAN", "starting_structure": "a calculated one from the Materials Project"}, "values": {"refractive_index_at_long_wavelengths": 1.59, "electronic_permittivity": 2.53, "refractive_index_at_589_nm": 1.6, "refractive_index_at_589_nm_by_polarisation": {"across c": 1.59, "along c": 1.62}, "birefringence_at_long_wavelengths": 0.036, "birefringence_at_589_nm": 0.037, "abbe_number": 88, "onset_of_direct_absorption_at_1_per_μm_eV": 8.22, "onset_above_band_gap_eV": 0.46, "onset_of_direct_absorption_at_10_per_μm_eV": 9.04, "direct_absorption_at_589_nm_per_μm": 0, "efficiency_of_an_ideal_solar_cell_0.5_μm_thick_by_direct_absorption_percent": 0.0}, "ground_state": {"method": "r²SCAN", "program": "dft", "energy_above_hull_meV_per_atom": 0, "magnetic_order": "none"}, "notes_on_the_results": {"notes": ["Every transition is moved up by 1.19 eV, which makes the least direct gap 7.95 eV, as in HSE06. The band gap in HSE06 is 7.76 eV, and without phonons nothing is absorbed between the two.", "The transition across r²SCAN's least direct gap, at Γ, is weak: its Kane energy 2|p|²/m is 0.71 eV, as a mean over polarisations (0.00 across c and 2.1 along c). The first transition at that point whose mean Kane energy is 1 eV or more lies 0.64 eV higher.", "Some polarisation reaches 1 per μm at 7.97 eV, and at 8.38 eV all of them do, a spread of 0.41 eV. By axis, it is first reached at 8.38 eV across c and 7.97 eV along c.", "Up to 15 eV, the mean ε₂, smoothed, has peaks of 2.3 at 10.7 eV and 2.6 at 11.3 eV."]}, "run_times": {"this_property": ["HSE06 single point (25 atoms, 3×3×3 k-mesh): 20 s on 16 vCPUs (AMD EPYC).", "r²SCAN single point with independent-particle optics, 2 runs (25 atoms, 80 k-points): 14 s (1 k-point for the optics, 47 empty bands) and 2.5 min (68 empty bands) on 4 vCPUs (AMD EPYC).", "Together these used 16 vCPU-minutes."]}}